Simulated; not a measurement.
{"formula": "RbNa2TaSe4", "space_group": "I-42m", "property": "relaxed structure and formation energy", "method": {"name": "r²SCAN+rVV10", "program": "dft"}, "notes": ["A learned potential took the relaxation's first steps, and DFT finished it. No distortion of lower symmetry was looked for, except any that an order of spins or orbitals brings, so the crystal may be unstable against one.", "The values with spin–orbit coupling rest on a further run, with no atom moved. All the others leave it out.", "The hull is built from a list of measured and predicted phases of these elements, in the same method. Most of those were relaxed by a learned potential and then loosely by DFT, which in a few left the potential's cell as it was.", "In our tests the cohesive energies of 22 transition metals missed by 0.4 eV per atom on average, and a compound carries its elements' errors in proportion.", "The formation energy is relative to bcc Rb, bcc Na, bcc Ta and trigonal Se.", "Our list of phases has no other structure of this formula, so none was compared.", "The gap in r²SCAN+rVV10 is typically 20 to 30% too narrow, by our tests."], "structure": {"cell": {"a": 7.515, "c": 8.763}, "sites": [["Rb", "2a", 0, 0, 0], ["Na", "4d", 0, 0.5, 0.25], ["Ta", "2b", 0, 0, 0.5], ["Se", "8i", 0.187, 0.187, 0.3462]], "relaxed_in": "r²SCAN+rVV10", "before_relaxation": {"source": "a calculated one from the Alexandria database", "space_group": "I-42m", "cell": {"a": 7.611, "c": 9.118}, "sites": [["Rb", "2a", 0, 0, 0], ["Na", "4d", 0, 0.5, 0.25], ["Ta", "2b", 0, 0, 0.5], ["Se", "8i", 0.1854, 0.1854, 0.3496]]}}, "values": {"formation_energy_eV_per_atom": -1.202, "energy_above_hull_meV_per_atom": 23, "cohesive_energy_eV_per_atom": 3.98, "band_gap_eV": 2.34, "gap_is_direct": true, "least_direct_gap_eV": 2.34, "density_g_per_cm3": 4.22, "volume_Å3_per_atom": 30.93, "magnetic_order": "none", "formation_energy_with_spin_orbit_eV_per_atom": -1.201, "band_gap_with_spin_orbit_eV": 2.27, "least_direct_gap_with_spin_orbit_eV": 2.27, "dimensions_of_bonding": 3, "is_polar": false, "nearest_neighbours_Å": {"Ta–Se": 2.4, "Na–Se": 2.87, "Rb–Se": 3.59}, "neighbours": {"Rb": "8 Se (4 at 3.59 and 4 at 3.63 Å) [RbSe₈ triangular dodecahedron]", "Na": "4 Se at 2.87 Å [NaSe₄, with angles of 95 and 146°]", "Ta": "4 Se at 2.40 Å [TaSe₄ tetrahedron]", "Se": "1 Ta at 2.40 Å, 2 Na at 2.87 Å and 2 Rb at 3.59 and 3.63 Å"}, "lowest_mixture_of_other_formulas": [{"formula": "Na3TaSe4", "space_group": "Fdd2", "share_of_atoms": 0.667, "formation_energy_eV_per_atom": -1.162, "structure_is_by_analogy": true}, {"formula": "Rb3TaSe4", "space_group": "Pnma", "share_of_atoms": 0.333, "formation_energy_eV_per_atom": -1.35, "structure_is_by_analogy": true}], "energy_above_that_mixture_meV_per_atom": 23}, "notes_on_the_results": {"notes": ["Through its 4 Se, Na shares corners with 4 Na (Na–Se–Na 136°) and 4 Ta. Through its 4 Se, Ta shares corners with 8 Na. That count leaves out Rb.", "The relaxed crystal is itself among the listed phases, one from Alexandria.", "No moments survive from a start with parallel spins.", "The band gap is direct, at the zone-boundary point k = (0, 0, 1). Here k is in the reciprocal axes of the conventional cell."], "on_the_method": {"known_error": "On compounds with a large volume per atom in our tests, it missed measured formation enthalpies by 0.06 eV per atom and volumes by 1.7% on average. Its competing phases and elements may have used any of our builds. Put on one zero, their energies agreed within 0.13 meV per atom in nine of ten, but about one magnetic run in fifty ended in another state."}}, "run_times": {"relaxation_and_ground_state": ["The learned potential PET-MAD, first guess at the structure, which DFT may not use (8 atoms): 14 s on 4 vCPUs (AMD EPYC).", "r²SCAN+rVV10 single point, 3 runs (8 atoms): from 13 s (3×3×3 k-mesh) to 30 s (192 k-points) on 4 vCPUs (Intel Xeon), summing to 58 s.", "r²SCAN+rVV10 relaxation (8 atoms, 45 k-points, 5 steps): 20 s on 4 vCPUs (Intel Xeon).", "r²SCAN+rVV10 single point with band energies, 2 runs (8 atoms, 45 k-points): 11 s (bands at 3 k-points) and 20 s (bands at 34 k-points) on 4 vCPUs (Intel Xeon).", "r²SCAN+rVV10+SOC single point with band energies (8 atoms, 3×3×3 k-mesh, bands at 8 k-points): 5 s on 16 vCPUs (AMD EPYC).", "Together these used 9.5 vCPU-minutes."]}}